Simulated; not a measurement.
{"formula": "Y2AgZn2", "space_group": "C2/m", "property": "plasma frequency and Fermi velocity", "method": {"name": "r²SCAN", "program": "The DFT code and BoltzTraP2 26.3.1", "known_error": "In our tests on 28 metals, its plasma frequencies missed the measured ones by 13% in the median and were mostly too high, most of all in the magnets Fe and FeSn, at 1.7 and 2.6 times the measured."}, "notes": ["BoltzTraP2 interpolated the bands from 6171 irreducible k-points. The sums over the Fermi surface are at 300 K, without spin–orbit coupling. The plasma frequency is Drude's, unscreened. All electrons are taken to have one mean free path λ, which isn't calculated. Correlations that make electrons heavier are left out."], "values": {"plasma_frequency_eV": 2.79, "rms_fermi_velocity_1e5_m_per_s": 3.32, "resistivity_times_mean_free_path_1e-16_ohm_m2": 22.8, "lowest_plasma_frequency_eV": 2.26, "highest_plasma_frequency_eV": 3.18, "resistivity_times_mean_free_path_along_best_axis_1e-16_ohm_m2": 18.0, "resistivity_times_mean_free_path_along_worst_axis_1e-16_ohm_m2": 33.8}, "structure": {"cell": {"a": 10.085, "b": 4.553, "c": 10.642, "beta": 115.96}, "sites": [["Y", "4i", 0.0128, 0, 0.3314], ["Y", "4i", 0.1945, 0, 0.1077], ["Ag", "4i", 0.2762, 0, 0.6521], ["Zn", "4i", 0.3633, 0, 0.4324], ["Zn", "4i", 0.4852, 0, 0.1098]], "relaxed_in": "r²SCAN", "starting_structure": "a calculated one from the Alexandria database"}, "ground_state": {"method": "r²SCAN", "program": "dft", "energy_above_hull_meV_per_atom": 59, "magnetic_order": "none"}, "notes_on_the_results": {"notes": ["The plasma frequency is 3.18 eV along b, 2.84 at 8° from c and 2.26 at 8° from the normal to the bc plane, with a root mean square of 2.79. On their own k-mesh, these sums have 0.59 states per eV and atom at the Fermi level.", "The resistivity times λ is 18.0 × 10⁻¹⁶ Ω m² along b, 21.7 at 7° from c and 33.8 at 7° from the normal to the bc plane, with a harmonic mean of 22.8."]}, "run_times": {"this_property": ["r²SCAN single point with band energies, 13 runs (10 atoms, 240 k-points): from 10 s (bands at 116 k-points) to 42 s (bands at 1,542 k-points) on 16 vCPUs (AMD EPYC), summing to 5.9 min.", "BoltzTraP2, band interpolation and Boltzmann transport, 4 runs (10 atoms, 8 bands): from 2 s (116 irreducible k-points) to 23 s (2,008 irreducible k-points) on 4 vCPUs (AMD EPYC), summing to 33 s.", "BoltzTraP2, band interpolation and Boltzmann transport (10 atoms, 8 bands, 6,171 irreducible k-points): 1.7 min on 32 vCPUs (Intel Xeon).", "Together these used 2.5 vCPU-hours."]}}